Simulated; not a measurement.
{"formula": "SbTe", "space_group": "P-3m1", "property": "band gap", "method": {"name": "HSE06, without phonons or spin–orbit coupling, but for the values that name the coupling", "program": "dft", "known_error": "In our tests HSE06 closed several narrow gaps, of up to 0.3 eV, and an optical one of 0.75 eV. A zero can also be false where the real crystal has a lower symmetry."}, "notes": ["The calculation keeps the crystal's symmetry, so it could miss a gap that needs orbitals or charges to order, or atoms to pair."], "caution": "The crystal's structure or ground state is in some doubt; see the notes after the results.", "values": {"band_gap_eV": 0.0, "band_gap_with_spin_orbit_eV": 0.0}, "structure": {"cell": {"a": 4.296, "c": 24.321}, "sites": [["Sb", "2c", 0, 0, 0.1301], ["Sb", "2d", "1/3", "2/3", 0.2919], ["Sb", "2d", "1/3", "2/3", 0.5315], ["Te", "2c", 0, 0, 0.3619], ["Te", "2d", "1/3", "2/3", 0.0607], ["Te", "2d", "1/3", "2/3", 0.7888]], "relaxed_in": "r²SCAN+rVV10", "starting_structure": "a calculated one from the Materials Project"}, "ground_state": {"method": "r²SCAN+rVV10", "program": "dft", "energy_above_hull_meV_per_atom": 2, "band_gap_eV": 0.0, "band_gap_with_spin_orbit_eV": 0.0, "magnetic_order": "none"}, "notes_on_the_results": {"notes": ["The bands touch, cross or nearly do, so any gap is under 0.05 eV.", "The band edges aren't followed once the gap has closed, so how far the bands overlap or have crossed is unknown.", "When HSE06 is made self-consistent with spin–orbit coupling, any gap is still under 0.05 eV.", "The remaining notes are on the crystal's structure and ground state.", "Learned potentials relaxed some other structures of this formula and put them higher, and DFT didn't calculate them, so one may still be lower.", "The ground state's bands, in r²SCAN+rVV10, touch or overlap only slightly, and that functional can close a real gap."]}, "run_times": {"this_property": ["HSE06 single point with band energies (12 atoms, 98 k-points, bands at 6 k-points): 4.9 min on 16 vCPUs (Intel Xeon).", "HSE06+SOC single point with band energies (12 atoms, 98 k-points, bands at 2 k-points): 39 min on 16 vCPUs (AMD EPYC).", "Together these used 12 vCPU-hours."]}}